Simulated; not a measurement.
{"material": "amorphous SiO₂/largely crystalline HfO₂ with an oxide layer of 50% Be and 50% Ge", "family": "dipole layers between amorphous silica and largely crystalline hafnia", "design": {"dopant": "Be", "codopant": "Ge", "share": 50}, "added_cations_1e14_per_cm2": {"Be": 3.63, "Ge": 3.63}, "method": "Learned potentials made this structure. NEP89 quenched the two films, and PET-MAD relaxed them, and then, with every mass set to 25 u, melted the middle of the stack at 5000 K, held it at 3200 K for 4.5 ps, cooled it to 1400 K in 9 ps and then to 100 K, and relaxed it. r²SCAN at 500 eV (PAW, Γ point, dipole correction) then relaxed it for up to 12 steps, towards 0.12 eV/Å. Atoms tagged 0 stayed where the potentials put them, and those tagged 2 moved as one body. The undoped stacks' and crystalline oxides' values were calculated beforehand in the DFT code, with the same PAW files. A threshold shift is the vacuum step of a blank, which is the same stack with a layer of HfO₂, less this stack's.", "check_against_measurements": "This method missed its check: for six elements, differences between mean shifts were 0.32 V off, where 0.25 was allowed and predicting no change gives 0.44. That supports a large change's direction, and not its size. The other quantities are unchecked. No measured shift was compared for Be. No measured shift was compared for Ge.", "limits": "There is no silicon channel, gate metal or fixed charge, and the layer was put at the interface by hand. The potentials have no explicit long-range electrostatics. PET-MAD's energies favour large dipoles more than r²SCAN's do, so it probably exaggerates differences between layers. The slab's free faces can set its gap. The melt's height is fixed by an assumed volume for each oxide, which the added thickness mostly repeats.", "note": "This is one small glass. Its step scatters from glass to glass by 0.6 to 1.2 V, depending on the layer, so only the mean of many is a prediction. A state's shares are as the DFT code divides it among the atoms, and another division would give other shares.", "zero_of_the_shifts": "The blank only adds HfO₂ to HfO₂, which should shift nothing, yet its vacuum step lies 0.26 ± 0.05 V from that of the stack with no layer, for an unknown cause. So the zero of these shifts is unsure by about that much, and those from the blank were mostly more negative than the measured ones.", "threshold_shift_of_all_cells_V": {"mean": 0.158, "standard_error": 0.072, "cells": 126, "mean_from_the_stack_with_no_layer": 0.423}, "r2SCAN": {"vacuum_step_hafnia_less_silica_eV": -1.33, "slab_gap_eV": 4.461, "highest_filled_state_shares": {"Si": 0.01, "O": 0.95, "Hf": 0.02, "Ge": 0.0, "Be": 0.02}, "lowest_empty_state_shares": {"Si": 0.0, "O": 0.4, "Hf": 0.6, "Ge": 0.0, "Be": 0.0}, "threshold_shift_V": 0.089, "largest_force_left_eV_per_angstrom": 0.11, "dopants": {"Be": {"effective_coordination_number": 3.14, "oxygen_bond_angstrom": 1.556, "share_of_its_oxygens_on_Si": 0.18, "share_of_its_oxygens_on_Hf": 0.55}, "Ge": {"effective_coordination_number": 4.13, "oxygen_bond_angstrom": 1.777, "share_of_its_oxygens_on_Si": 0.35, "share_of_its_oxygens_on_Hf": 0.53}}, "Si_O_Si_bridges": 44, "oxygens_on_one_Si": 8, "O_O_bonds": 0}, "structure_from_the_learned_potentials": {"cell_angstrom": [10.5, 10.5, 28.0], "elements": "Si Si O O O O Si Si O Si Si Si O O Si O O O O O Si Si Si O Si Si O O Si Si O Si O O O O O Si Si O O O O O O O O O O O Si O Si O O O Si O O O Si O O O O O O O O Si Si O O O O O Hf Hf Hf O O O Hf O O O O O Hf O Hf O Hf O O O O Hf O O Hf O Hf Hf Hf O O Hf Hf O Hf O O O O O Hf O O O O O Hf Hf Hf O Hf O Hf O O O O O O Hf O O O O O Hf O Hf Ge O Ge O Be O O Ge Ge Be O O O O Be O Be O O O", "tags": "11101110100010000010101010011111000100001110011001001010010111100110010111211111121212222121212112221222111211222212111221212112221111222222112111111111111111111111", "positions_angstrom": [[1.616, 0.4, 11.951], [8.042, 1.105, 8.994], [2.099, 5.798, 9.449], [2.651, 1.291, 7.05], [3.899, 7.834, 13.362], [8.158, 9.792, 12.052], [4.438, 8.043, 11.84], [8.625, 1.405, 5.941], [7.256, 7.517, 12.858], [2.862, 2.906, 6.981], [1.826, 6.92, 8.334], [10.411, 3.842, 5.891], [6.53, 4.451, 11.024], [6.499, 3.457, 7.214], [7.624, 4.631, 7.258], [4.256, 3.054, 6.059], [7.015, 5.874, 6.434], [8.949, 10.359, 5.518], [5.621, 9.149, 11.72], [7.37, 8.236, 5.392], [9.048, 0.565, 11.694], [3.783, 0.12, 7.088], [2.728, 4.354, 9.825], [3.461, 9.398, 6.057], [7.151, 8.61, 11.647], [7.291, 8.768, 8.599], [8.755, 1.414, 7.584], [8.267, 4.378, 13.386], [9.038, 3.353, 12.416], [7.655, 3.913, 10.039], [8.387, 1.864, 12.419], [5.204, 5.061, 11.658], [2.096, 7.242, 5.187], [6.136, 8.044, 7.709], [7.091, 1.838, 5.455], [5.074, 6.63, 11.381], [9.135, 4.276, 6.804], [0.604, 6.722, 5.675], [6.324, 7.329, 6.245], [3.176, 3.6, 8.439], [2.228, 1.818, 12.445], [0.035, 0.391, 12.243], [7.267, 2.41, 9.558], [7.843, 4.937, 8.822], [9.776, 2.42, 5.309], [7.464, 8.121, 10.101], [1.546, 8.408, 8.946], [1.421, 3.504, 6.474], [3.222, 7.095, 7.51], [9.026, 3.892, 10.891], [3.409, 7.758, 6.032], [8.639, 8.682, 7.64], [7.666, 7.625, 14.455], [4.869, 7.239, 5.523], [3.367, 8.42, 10.708], [10.0, 7.893, 5.41], [8.78, 8.806, 5.991], [1.96, 0.132, 10.382], [7.026, 10.352, 8.846], [5.352, 4.763, 13.269], [1.591, 3.292, 12.341], [7.091, 6.126, 15.154], [1.584, 3.682, 10.765], [5.224, 0.85, 6.863], [3.758, 9.966, 8.549], [0.07, 3.273, 12.88], [3.981, 4.377, 10.854], [0.204, 5.249, 5.054], [0.657, 6.54, 7.292], [2.671, 9.385, 9.626], [5.748, 2.313, 6.342], [9.171, 0.738, 10.089], [3.687, 9.468, 19.007], [6.239, 2.438, 19.199], [7.913, 2.476, 22.94], [8.864, 9.415, 18.948], [7.381, 6.002, 17.61], [4.797, 4.144, 18.844], [4.762, 7.713, 18.824], [2.68, 5.57, 15.452], [1.494, 2.91, 15.592], [2.663, 5.98, 22.934], [10.044, 7.691, 18.799], [10.354, 2.478, 22.883], [9.377, 2.455, 15.663], [7.915, 5.974, 22.936], [2.656, 9.479, 22.938], [10.308, 7.731, 20.927], [9.059, 7.727, 22.513], [8.839, 5.957, 19.113], [6.472, 9.475, 21.413], [4.137, 2.627, 14.906], [9.06, 0.724, 22.515], [0.938, 5.94, 19.284], [7.586, 4.222, 21.124], [8.65, 7.619, 17.251], [0.899, 9.517, 19.19], [3.806, 0.726, 22.513], [5.059, 0.725, 20.929], [7.588, 0.723, 21.127], [2.107, 2.361, 17.681], [5.059, 7.724, 20.926], [3.807, 7.728, 22.51], [3.809, 4.227, 22.515], [9.88, 0.635, 18.889], [5.771, 1.404, 16.886], [8.759, 4.451, 16.992], [1.223, 5.98, 21.407], [7.45, 9.23, 17.297], [8.888, 2.505, 18.795], [6.473, 5.974, 21.412], [7.587, 7.727, 21.125], [5.059, 4.226, 20.93], [10.31, 0.726, 20.928], [6.112, 7.605, 17.377], [10.356, 5.979, 22.88], [2.25, 5.999, 17.552], [3.386, 7.672, 17.301], [0.737, 4.332, 17.365], [2.337, 7.731, 21.119], [2.338, 0.73, 21.122], [6.202, 9.654, 18.97], [6.472, 2.472, 21.413], [7.443, 2.622, 17.293], [1.22, 9.48, 21.408], [0.89, 2.46, 19.284], [4.783, 0.765, 18.718], [10.351, 9.48, 22.883], [1.223, 2.479, 21.41], [2.662, 2.479, 22.939], [8.449, 0.613, 17.059], [3.153, 0.712, 17.351], [9.248, 7.659, 14.499], [6.19, 5.965, 19.319], [5.098, 9.475, 22.881], [9.06, 4.224, 22.511], [5.104, 2.475, 22.887], [5.105, 5.979, 22.886], [7.908, 9.476, 22.946], [2.338, 4.229, 21.124], [3.327, 4.014, 17.229], [9.942, 4.283, 18.913], [10.309, 4.225, 20.925], [2.214, 9.342, 17.49], [10.347, 3.903, 15.824], [3.673, 5.888, 19.001], [2.984, 3.83, 15.176], [2.244, 9.733, 12.803], [1.709, 5.644, 14.194], [2.34, 4.338, 13.378], [6.191, 4.307, 17.397], [2.396, 8.502, 13.996], [6.787, 4.575, 14.274], [10.396, 6.801, 14.445], [0.148, 5.28, 14.796], [0.894, 7.603, 17.326], [0.498, 0.814, 17.184], [1.295, 7.122, 13.79], [5.399, 2.26, 15.602], [6.691, 3.103, 15.235], [9.746, 1.136, 16.309], [2.212, 9.297, 15.486], [3.638, 2.448, 19.133], [7.118, 8.886, 15.302]]}, "structure_after_r2SCAN": {"cell_angstrom": [10.5, 10.5, 28.0], "elements": "Si Si O O O O Si Si O Si Si Si O O Si O O O O O Si Si Si O Si Si O O Si Si O Si O O O O O Si Si O O O O O O O O O O O Si O Si O O O Si O O O Si O O O O O O O O Si Si O O O O O Hf Hf Hf O O O Hf O O O O O Hf O Hf O Hf O O O O Hf O O Hf O Hf Hf Hf O O Hf Hf O Hf O O O O O Hf O O O O O Hf Hf Hf O Hf O Hf O O O O O O Hf O O O O O Hf O Hf Ge O Ge O Be O O Ge Ge Be O O O O Be O Be O O O", "tags": "11101110100010000010101010011111000100001110011001001010010111100110010111211111121212222121212112221222111211222212111221212112221111222222112111111111111111111111", "positions_angstrom": [[1.655, 0.327, 11.939], [8.066, 1.081, 8.996], [2.086, 5.789, 9.447], [2.651, 1.291, 7.05], [4.0, 7.745, 13.279], [8.215, 9.74, 12.058], [4.522, 7.996, 11.764], [8.625, 1.405, 5.941], [7.322, 7.427, 12.787], [2.862, 2.906, 6.981], [1.826, 6.92, 8.334], [10.411, 3.842, 5.891], [6.573, 4.375, 11.021], [6.499, 3.457, 7.214], [7.624, 4.631, 7.258], [4.256, 3.054, 6.059], [7.015, 5.874, 6.434], [8.949, 10.359, 5.518], [5.689, 9.118, 11.694], [7.37, 8.236, 5.392], [9.098, 0.511, 11.685], [3.783, 0.12, 7.088], [2.748, 4.356, 9.815], [3.461, 9.398, 6.057], [7.212, 8.566, 11.625], [7.291, 8.768, 8.599], [8.755, 1.414, 7.584], [8.37, 4.353, 13.306], [9.122, 3.302, 12.353], [7.698, 3.884, 10.019], [8.446, 1.827, 12.383], [5.26, 5.04, 11.619], [2.096, 7.242, 5.187], [6.136, 8.044, 7.709], [7.091, 1.838, 5.455], [5.182, 6.602, 11.284], [9.135, 4.276, 6.804], [0.604, 6.722, 5.675], [6.324, 7.329, 6.245], [3.176, 3.6, 8.439], [2.299, 1.735, 12.411], [0.08, 0.33, 12.248], [7.298, 2.388, 9.542], [7.843, 4.937, 8.822], [9.776, 2.42, 5.309], [7.512, 8.103, 10.075], [1.546, 8.398, 8.95], [1.421, 3.504, 6.474], [3.222, 7.095, 7.51], [9.094, 3.847, 10.83], [3.409, 7.758, 6.032], [8.639, 8.682, 7.64], [7.788, 7.505, 14.364], [4.869, 7.239, 5.523], [3.434, 8.384, 10.654], [10.0, 7.893, 5.41], [8.78, 8.806, 5.991], [1.962, 0.09, 10.364], [7.026, 10.352, 8.846], [5.415, 4.753, 13.234], [1.669, 3.206, 12.283], [7.206, 6.026, 15.083], [1.629, 3.602, 10.713], [5.224, 0.85, 6.863], [3.758, 9.966, 8.549], [0.15, 3.203, 12.822], [4.005, 4.398, 10.832], [0.204, 5.249, 5.054], [0.657, 6.54, 7.292], [2.689, 9.358, 9.614], [5.748, 2.313, 6.342], [9.2, 0.686, 10.076], [3.873, 9.31, 18.897], [6.408, 2.271, 19.077], [8.085, 2.313, 22.814], [9.05, 9.266, 18.837], [7.558, 5.857, 17.493], [4.975, 3.979, 18.716], [4.936, 7.547, 18.706], [2.842, 5.437, 15.355], [1.66, 2.772, 15.452], [2.835, 5.818, 22.808], [10.215, 7.538, 18.676], [10.527, 2.316, 22.757], [9.532, 2.304, 15.552], [8.087, 5.812, 22.809], [2.828, 9.317, 22.811], [10.48, 7.569, 20.8], [9.231, 7.565, 22.386], [9.011, 5.8, 18.995], [6.644, 9.313, 21.286], [4.299, 2.496, 14.758], [9.232, 0.562, 22.389], [1.109, 5.771, 19.161], [7.758, 4.06, 20.997], [8.835, 7.472, 17.13], [1.078, 9.371, 19.067], [3.979, 0.564, 22.387], [5.231, 0.563, 20.802], [7.76, 0.561, 21.001], [2.286, 2.193, 17.544], [5.231, 7.562, 20.8], [3.979, 7.566, 22.384], [3.981, 4.065, 22.388], [10.06, 0.495, 18.762], [5.945, 1.272, 16.742], [8.942, 4.309, 16.858], [1.395, 5.818, 21.281], [7.631, 9.085, 17.203], [9.057, 2.359, 18.658], [6.645, 5.812, 21.286], [7.759, 7.564, 20.999], [5.231, 4.064, 20.804], [10.482, 0.564, 20.801], [6.299, 7.463, 17.279], [10.528, 5.817, 22.754], [2.426, 5.84, 17.443], [3.564, 7.508, 17.192], [0.916, 4.153, 17.256], [2.509, 7.568, 20.992], [2.51, 0.568, 20.995], [6.387, 9.511, 18.87], [6.644, 2.31, 21.287], [7.634, 2.465, 17.132], [1.392, 9.318, 21.281], [1.066, 2.284, 19.159], [4.965, 0.616, 18.589], [10.523, 9.318, 22.756], [1.396, 2.316, 21.283], [2.834, 2.317, 22.812], [8.63, 0.452, 16.935], [3.341, 0.546, 17.224], [9.367, 7.496, 14.349], [6.356, 5.81, 19.196], [5.27, 9.313, 22.754], [9.232, 4.062, 22.384], [5.276, 2.313, 22.76], [5.277, 5.817, 22.76], [8.08, 9.314, 22.819], [2.51, 4.066, 20.997], [3.517, 3.849, 17.095], [10.111, 4.13, 18.794], [10.482, 4.062, 20.798], [2.402, 9.183, 17.393], [10.513, 3.752, 15.713], [3.844, 5.714, 18.884], [3.151, 3.698, 15.05], [2.297, 9.64, 12.75], [1.848, 5.526, 14.123], [2.46, 4.238, 13.287], [6.386, 4.154, 17.291], [2.492, 8.385, 13.905], [6.88, 4.496, 14.183], [10.529, 6.656, 14.342], [0.304, 5.16, 14.726], [1.074, 7.44, 17.219], [0.672, 0.684, 17.052], [1.423, 6.99, 13.691], [5.563, 2.122, 15.456], [6.834, 2.999, 15.099], [9.917, 0.978, 16.178], [2.337, 9.157, 15.402], [3.804, 2.286, 19.004], [7.281, 8.771, 15.219]]}, "run_times": ["melt and quench of 2 cells with the learned potential PET-MAD, 64 runs (164 atoms): 3,076 to 6,267 s each on 4 vCPUs (AMD EPYC).", "r²SCAN relaxation, 128 runs (164 atoms): 103 to 547 s each on 16 vCPUs (AMD EPYC, Intel Xeon).", "HSE06 single point, 4 runs (164 atoms): 415 to 1,285 s each on 16 vCPUs (AMD EPYC, Intel Xeon)."]}